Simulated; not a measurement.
{"formula": "GaP3O9", "space_group": "Cc", "property": "Bader charges", "method": {"name": "r²SCAN, with Bader's analysis of the density", "program": "our DFT code", "known_error": "In our tests on over 100 crystals, our DFT code's and VASP's mean charges of an element differed by 0.01 e in the median, and by about 0.3 e at most, in perchlorates, where our DFT code's match a calculation with all the electrons."}, "notes": ["Sites are numbered by element in the order of the structure's list, and are given only where an element's atoms differ by 0.05 e or more.", "A Bader charge is not an oxidation state: in a salt it's usually smaller, and in an alloy it also counts how the atoms share the space.", "Our own script averages the atoms' charges, and gives any maximum of the density on a bond between two like atoms of a non-metal or metalloid to those atoms.", "The remaining notes are on the crystal's structure and ground state.", "A crystal with this formula and space group has been made, but this one began from another, predicted structure, and needn't have the same arrangement of atoms.", "The gap in r²SCAN is typically 20 to 30% too narrow, by our tests."], "caution": "The crystal's structure or ground state is in some doubt; see the notes after the results.", "structure": {"cell": {"a": 13.005, "b": 6.403, "c": 9.331, "beta": 126.53}, "sites": [["Ga", "4a", 0, 0.239, 0], ["P", "4a", 0.1354, 0.1022, 0.8214], ["P", "4a", 0.2432, 0.4513, 0.7362], ["P", "4a", 0.3628, 0.0859, 0.676], ["O", "4a", 0.026, 0.1154, 0.8327], ["O", "4a", 0.1186, 0.0378, 0.1819], ["O", "4a", 0.1524, 0.4046, 0.0892], ["O", "4a", 0.1656, 0.3294, 0.7906], ["O", "4a", 0.2653, 0.0525, 0.0084], ["O", "4a", 0.2783, 0.2832, 0.6465], ["O", "4a", 0.3589, 0.4596, 0.4028], ["O", "4a", 0.3988, 0.0277, 0.3392], ["O", "4a", 0.4684, 0.1514, 0.6659]], "relaxed_in": "r²SCAN", "starting_structure": "a calculated one from the Alexandria database"}, "values": {"mean_charges_e": {"Ga": 2.18, "P": 3.92, "O": -1.55}, "charges_of_unlike_sites_e": {"O1": -1.51, "O2": -1.52, "O3": -1.52, "O4": -1.61, "O5": -1.62, "O6": -1.61, "O7": -1.52, "O8": -1.52, "O9": -1.51}, "mean_basin_volumes_Å3": {"Ga": 6.6, "P": 2.8, "O": 15.5}}, "ground_state": {"method": "r²SCAN", "program": "our DFT code", "energy_above_hull_meV_per_atom": 8, "magnetic_order": "none"}, "notes_on_the_results": {"notes": ["The remaining notes are on the crystal's structure and ground state.", "The crystal lies 8 meV per atom above another structure of this formula, one from the Materials Project in space group Cc too but with its atoms arranged differently."]}, "run_times": {"this_property": ["Our DFT code, r²SCAN single point with Bader charges (26 atoms, 144 k-points): 25 s on 16 vCPUs (AMD EPYC)."]}}